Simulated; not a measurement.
{"formula": "Ti2InC", "space_group": "P6_3/mmc", "property": "the elastic constants, and the bulk, shear and Young's moduli", "method": {"name": "small strains, starting from the crystal as relaxed in SCAN", "program": "VASP 6.6.1", "run_in": "SCAN", "as_run": ["VASP strained the relaxed crystal, in SCAN."], "in_general": "The cell is strained slightly along each independent direction, its atoms are relaxed, and the elastic constants are read from the stresses, in the ground state's own method and magnetic order. The moduli are Hill's means for a dense polycrystal at 0 K. They say how a perfect crystal gives at first, and nothing of when it yields or breaks. Our DFT code, VASP or ABINIT gives the forces and stresses, and our own scripts fit the constants to them. Outside our DFT code they also relax the atoms, and they correct VASP's stress for its cutoff."}, "notes": ["VASP strained the relaxed crystal, in SCAN."], "values": {"bulk_modulus_in_GPa": 142, "shear_modulus_in_GPa": 107, "Young's_modulus_in_GPa": 257}, "structure": {"cell": {"a": 3.125, "c": 14.057}, "sites": [["Ti", "4f", "1/3", "2/3", 0.5788], ["In", "2c", "1/3", "2/3", 0.25], ["C", "2a", 0, 0, 0]], "relaxed_in": "SCAN", "starting_structure": "a calculated one from the Materials Project"}, "notes_on_the_results": {"notes": ["Elastic constants in GPa (atoms relaxed under strains of about 2%, x along a and y in the plane of a and b): C₁₁ = 310, C₁₂ = 73.0, C₁₃ = 60.8, C₃₃ = 270, C₄₄ = 94.7.", "A polycrystal, by Hill's mean: bulk modulus 142 GPa, shear modulus 107 GPa, Young's modulus 257 GPa, Poisson's ratio 0.20."]}, "run_times": {"this_calculation": ["The learned potential PET-OMat, finite-difference Hessian to precondition DFT's relaxation, 4 runs (8 atoms): 14 to 15 s each on 4 vCPUs (AMD EPYC), summing to 57 s.", "VASP, SCAN relaxation in a fixed cell for the elastic constants, 2 runs (8 atoms, 2,420 k-points, 3 steps): 15 to 20 min each on 16 vCPUs (AMD EPYC).", "VASP, SCAN relaxation in a fixed cell for the elastic constants, 2 runs (8 atoms, 2,420 k-points): 35 min (3 steps) and 44 min (4 steps) on 32 vCPUs (AMD EPYC).", "Together these used 52 vCPU-hours."]}}